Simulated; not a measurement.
{"formula": "ZrW2Fe9", "space_group": "R-3m", "property": "electric field gradients and quadrupole couplings", "method": {"name": "r²SCAN", "program": "dft", "known_error": "In our tests on 74 crystals, none a known magnet or with a U, 83 quadrupole couplings lay typically 10% from the measured ones, but small ones can be far off, and in four salts with nearly degenerate d orbitals Fe's Mössbauer splittings were mostly 1.6 to 3 times too large."}, "notes": ["The gradients are for atoms at rest. Vzz is the tensor's principal value of largest size. A coupling is the size of eQVzz/h, for the isotope's tabulated quadrupole moment Q (Stone, IAEA, INDC(NDS)-0833, 2021). A site's number counts its element's sites in the structure's order.", "Spin–orbit coupling is left out, which can move the gradients at and beside W. In our tests it moved some heavy elements' by next to nothing, and Bi's in Bi₂Se₃ by over half.", "At W, Fe1, Fe2 and Fe3, a coarser mesh of k-points may change the gradient by up to a quarter, or by 0.04 × 10²¹ V/m² where it is small.", "We haven't compared a gradient at W with measurement, so the known error doesn't cover it.", "The gradients are those of the magnetic state, whose order, uneven filling of the orbitals or slight distortion can give a site a gradient or an asymmetry that the structure's symmetry forbids. Where it makes a site's atoms differ, the largest is given. An NQR line leaves out the hyperfine field of that order, which would split it.", "The remaining notes are on the crystal's structure and ground state.", "r²SCAN puts the magnetic metals Cr, Fe and Co too low in energy beside many of their compounds, so one that has been made can seem unstable, most of all where that element is among its competing phases.", "r²SCAN can give a metal moments that are too large, or that the real one lacks, and can choose the wrong order."], "caution": "Some of these results are doubtful; see the notes after them.", "structure": {"cell": {"a": 4.823, "c": 23.607}, "sites": [["Zr", "3a", 0, 0, 0], ["W", "6c", 0, 0, 0.148], ["Fe", "3b", 0, 0, 0.5], ["Fe", "6c", 0, 0, 0.3331], ["Fe", "18h", 0.1654, 0.8346, 0.2479]], "relaxed_in": "r²SCAN", "starting_structure": "a calculated one from the Alexandria database"}, "values": {"sites": {"Zr": {"Vzz_1e21_V_per_m2": 7.21, "asymmetry": 0.0, "Vzz_axis": "along c", "isotope": "91Zr", "quadrupole_coupling_size_MHz": 30.7, "highest_NQR_line_MHz": 9.2}, "W": {"Vzz_1e21_V_per_m2": 10.6, "asymmetry": 0.0}, "Fe1": {"Vzz_1e21_V_per_m2": -5.16, "asymmetry": 0.0}, "Fe2": {"Vzz_1e21_V_per_m2": -5.86, "asymmetry": 0.0}, "Fe3": {"Vzz_1e21_V_per_m2": -4.87, "asymmetry": 0.96}}}, "ground_state": {"method": "r²SCAN", "program": "dft", "energy_above_hull_meV_per_atom": 131, "magnetic_order": "ferromagnetic"}, "notes_on_the_results": {"notes": ["Where the asymmetry is near 1, Vzz's sign and axis say little."]}, "run_times": {"this_property": ["r²SCAN single point with electric field gradients, 2 runs (12 atoms, spin-polarised): 26 s (500 k-points) and 35 s (1,323 k-points) on 16 vCPUs."]}}